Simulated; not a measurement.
{"formula": "YPd4P2", "space_group": "Cmmm", "property": "plasma frequency and Fermi velocity", "method": {"name": "r²SCAN", "program": "The DFT code and BoltzTraP2 26.3.1", "known_error": "In our tests on 28 metals, its plasma frequencies missed the measured ones by 13% in the median and were mostly too high, most of all in the magnets Fe and FeSn, at 1.7 and 2.6 times the measured."}, "notes": ["BoltzTraP2 interpolated the bands from 2142 irreducible k-points. The sums over the Fermi surface are at 300 K, without spin–orbit coupling. The plasma frequency is Drude's, unscreened. All electrons are taken to have one mean free path λ, which isn't calculated. Correlations that make electrons heavier are left out."], "caution": "The crystal's structure or ground state is in some doubt; see the notes after the results.", "structure": {"cell": {"a": 4.121, "b": 13.056, "c": 4.159}, "sites": [["Y", "2a", 0, 0, 0], ["Pd", "4i", 0, 0.3296, 0], ["Pd", "4j", 0, 0.1743, 0.5], ["P", "4j", 0, 0.415, 0.5]], "relaxed_in": "r²SCAN", "starting_structure": "a calculated one from the Alexandria database"}, "values": {"plasma_frequency_eV": 4.5, "rms_fermi_velocity_1e5_m_per_s": 5.83, "resistivity_times_mean_free_path_1e-16_ohm_m2": 14.8, "lowest_plasma_frequency_eV": 4.3, "highest_plasma_frequency_eV": 4.6, "resistivity_times_mean_free_path_along_best_axis_1e-16_ohm_m2": 13.5, "resistivity_times_mean_free_path_along_worst_axis_1e-16_ohm_m2": 17.5}, "ground_state": {"method": "r²SCAN", "program": "dft", "energy_above_hull_meV_per_atom": 40, "magnetic_order": "none"}, "notes_on_the_results": {"notes": ["The plasma frequency is 4.60 eV along c, 4.59 along a and 4.30 along b, with a root mean square of 4.50. On their own k-mesh, these sums have 0.36 states per eV and atom at the Fermi level.", "The resistivity times λ is 13.5 × 10⁻¹⁶ Ω m² along a, 14.2 along c and 17.5 along b, with a harmonic mean of 14.8.", "The remaining notes are on the crystal's structure and ground state.", "The crystal lies 40 meV per atom above another structure of this formula, one built by analogy with a form of CePt₄P₂, in space group Pnma."]}, "run_times": {"this_property": ["r²SCAN single point with band energies (7 atoms, 400 k-points, bands at 132 k-points): 16 s on 4 vCPUs (Intel Xeon).", "r²SCAN single point with band energies, 7 runs (7 atoms, 400 k-points): from 6 s (bands at 320 k-points) to 18 s (bands at 840 k-points) on 16 vCPUs, summing to 89 s.", "BoltzTraP2, band interpolation and Boltzmann transport, 4 runs (7 atoms): from 8 s (4 bands, 132 irreducible k-points) to 35 s (5 bands, 2,142 irreducible k-points) on 4 vCPUs (AMD EPYC), summing to 68 s.", "Together these used 29 vCPU-minutes."]}}